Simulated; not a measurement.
{"formula": "CuCdGaS3", "space_group": "Cm", "property": "Bader charges", "method": {"name": "r²SCAN, with Bader's analysis of the density", "program": "our DFT code", "known_error": "In our tests on over 100 crystals, our DFT code's and VASP's mean charges of an element differed by 0.01 e in the median, and by about 0.3 e at most, in perchlorates, where our DFT code's match a calculation with all the electrons."}, "notes": ["A Bader charge is not an oxidation state: in a salt it's usually smaller, and in an alloy it also counts how the atoms share the space.", "Our own script averages the atoms' charges, and gives any maximum of the density on a bond between two like atoms of a non-metal or metalloid to those atoms.", "The remaining notes are on the crystal's structure and ground state.", "r²SCAN puts Cu's and Ag's filled d levels too high, so such a compound's gap is typically 0.6 to 1.1 eV too narrow, and can close."], "values": {"mean_charges_e": {"Cu": 0.53, "Cd": 0.92, "Ga": 1.29, "S": -0.92}, "mean_basin_volumes_Å3": {"Cu": 14.1, "Cd": 19.8, "Ga": 12.9, "S": 25.7}}, "structure": {"cell": {"a": 12.858, "b": 3.847, "c": 5.548, "beta": 115.39}, "sites": [["Cu", "2a", 0, 0, 0], ["Cd", "2a", 0.3311, 0, 0.3161], ["Ga", "2a", 0.6576, 0, 0.6316], ["S", "2a", 0.1493, 0, 0.8694], ["S", "2a", 0.5071, 0, 0.2275], ["S", "2a", 0.8304, 0, 0.6117]], "relaxed_in": "r²SCAN", "starting_structure": "a calculated one, made by putting other elements into a structure from the Materials Project or the Crystallography Open Database and relaxing it with the learned potential PET-OMat"}, "ground_state": {"method": "r²SCAN", "program": "our DFT code", "energy_above_hull_meV_per_atom": 28, "magnetic_order": "none"}, "run_times": {"this_property": ["Our DFT code, r²SCAN single point with Bader charges (6 atoms, 320 k-points): 33 s on 4 vCPUs (Intel Xeon)."]}}